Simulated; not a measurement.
{"material": "CoAl(110) on CaF₂(111) (fluorite structure)", "family": "metal films on oxides and halides", "design": {"metal": "CoAl(110)", "substrate": "CaF2(111)"}, "interface": "CoAl(110) on CaF₂(111) (fluorite structure)", "metal_structure": "caesium chloride", "model": "A clean film on a clean face, at 0 K. It is strained to a common cell with at least six of its atoms to a layer, and never to a smaller one or a multiple of that, even where the two lattices match, so it usually meets the face at many different sites. The work of adhesion is the work to part them, or twice the metal's surface energy if that is less. The contact angle follows from it by the Young–Dupré equation.", "method": "r²SCAN+rVV10 with PAW at 450 eV, in the DFT code. The learned potential PET-MAD searched for the face's reconstruction and the film's placing, and DFT relaxed the lowest that it found, with the ceramic's lower half held and the film's outer layers rigid. There is no dipole correction. Each material's crystal and surface energy, and an insulator's band edges, were calculated once beforehand, and aren't among this design's timed runs.", "check_against_measurements": {"summary": "The work of adhesion was compared with published wetting, mostly read at second hand (Harding 1970, Ogino 1973, Li 1992, Gladkikh 2015, and others). Nearly all is of liquid drops, whose works were divided by 0.78, the median ratio of the liquids' measured tensions to the calculated surface energies. On 46 pairs, changes were 0.73 J/m² off, against 0.84 for predicting none, but changes of substrate alone were no better than predicting none, and Fe, Co and Ni on silica came out about 1 J/m² too low. So the least change is supported only for a change of metal. A single contact angle, fitted to all pairs, does better, at 0.60. Pairs that reacted in the laboratory were left out, though some are allowed here, such as Ti on MgO. The angle was not scored, and the height and the barrier are unchecked. Three pairs that were found later, on Y₂O₃ and BaTiO₃, were missed by 0.4 to 0.6 J/m², and leave those figures nearly as they are. Only 16 of the listed crystals were compared, so the rest are unchecked, as are films of Sb, Bi and compounds.", "properties": {"work of adhesion": {"bar": "missed, with an error in a change of 0.73 J/m² where at most 0.45 was allowed, and 73% of signs right where 80% were needed", "least_change_taken_as_resolved": "0.8 J/m²"}}, "failed": {"a work of adhesion's change between two substrates": "an error in a change of 0.68 J/m², against a bar of 0.45 and 0.60 for predicting no change"}}, "warnings": ["The film is perfectly ordered, and none of its elements is let gather at a face. Its contact angle is only formal."], "work_of_adhesion_J_per_m2": 0.42, "work_to_part_J_per_m2": 0.42, "work_to_part_before_sides_relax_J_per_m2": 0.64, "work_to_part_by_PET_MAD_J_per_m2": 0.29, "given_back_as_sides_relax_J_per_m2": {"film": 0.09, "ceramic": 0.13}, "contact_angle_degrees": 148, "metal_surface_energy_J_per_m2": 2.67, "ceramic_surface_energy_mean_of_both_faces_J_per_m2": 0.6, "first_layer_above_highest_ceramic_atom_angstrom": 2.29, "first_layer_to_nearest_ceramic_atom": {"Al–F": {"least_angstrom": 1.91, "mean_angstrom": 2.87, "film_atoms": 8, "film_atoms_near_the_least": 2, "near_means_within_angstrom": 0.35}, "Al–Ca": {"least_angstrom": 3.52, "mean_angstrom": 3.63, "film_atoms": 8, "film_atoms_near_the_least": 8, "near_means_within_angstrom": 0.35}, "Co–F": {"least_angstrom": 2.92, "mean_angstrom": 3.18, "film_atoms": 8, "film_atoms_near_the_least": 5, "near_means_within_angstrom": 0.35}, "Co–Ca": {"least_angstrom": 3.53, "mean_angstrom": 3.79, "film_atoms": 8, "film_atoms_near_the_least": 6, "near_means_within_angstrom": 0.35}}, "in_the_top_angstrom_of_a_cell_of_the_bare_face": "1 F and 1 Ca", "area_angstrom2": 88.9, "film_principal_strains": [0.0511, -0.0583], "angle_as_laid_between_film_shortest_in_plane_bond_and_face_shortest_repeat_degrees": 4.7, "k_mesh": [4, 2, 1], "electron_barrier_with_HSE06_edges_eV": 3.89, "ceramic_HSE06_gap_on_its_mesh_eV": 9.53, "barrier_range_over_the_middle_atoms_eV": 0.36, "barrier_definition": "The bulk's HSE06 conduction edge, lined up on the electrostatic potential at the slab's middle atoms, less the slab's r²SCAN+rVV10 Fermi level. The range is the span of those atoms' line-ups. That span is between single sites of a thin, relaxed slab, and isn't the mean's error. In 173 test designs the innermost atoms alone moved the mean by at most about 0.25 eV.", "bulk_HSE06_and_r2SCAN_edges_seconds_on_16_CPUs": 4, "crystals": ["CoAl is indexed in Pm-3m, with a = 2.818 Å, as DFT relaxed it. It started from the Materials Project's entry mp-284, which PET-MAD relaxed first."], "structure_relaxed_by_PET_MAD": {"cell_angstrom": [[5.745, 3.317, 0.0], [-9.574, 9.95, 0.0], [0.0, 0.0, 27.444]], "elements": ["F", "F", "F", "F", "F", "F", "F", "Ca", "Ca", "Ca", "Ca", "Ca", "Ca", "Ca", "F", "F", "F", "F", "F", "F", "F", "F", "F", "F", "F", "F", "F", "F", "Ca", "Ca", "Ca", "Ca", "Ca", "Ca", "Ca", "F", "F", "F", "F", "F", "F", "F", "F", "F", "F", "F", "F", "F", "F", "Ca", "Ca", "Ca", "Ca", "Ca", "Ca", "Ca", "F", "F", "F", "F", "F", "F", "F", "Al", "Al", "Al", "Al", "Al", "Al", "Al", "Al", "Co", "Co", "Co", "Co", "Co", "Co", "Co", "Co", "Al", "Al", "Al", "Al", "Al", "Al", "Al", "Al", "Co", "Co", "Co", "Co", "Co", "Co", "Co", "Co", "Al", "Al", "Al", "Al", "Al", "Al", "Al", "Al", "Co", "Co", "Co", "Co", "Co", "Co", "Co", "Co", "Al", "Al", "Al", "Al", "Al", "Al", "Al", "Al", "Co", "Co", "Co", "Co", "Co", "Co", "Co", "Co"], "positions_angstrom": [[-7.655, 8.845, 5.5], [0.004, 8.845, 5.5], [-3.825, 8.845, 5.5], [1.919, 5.528, 5.5], [-1.91, 5.528, 5.5], [-5.74, 12.162, 5.5], [0.004, 2.212, 5.5], [-3.828, 11.054, 6.313], [-1.914, 7.737, 6.313], [-5.743, 7.737, 6.313], [0.001, 4.42, 6.313], [-3.828, 4.42, 6.313], [-7.658, 11.054, 6.313], [3.831, 4.42, 6.313], [-5.742, 9.95, 7.116], [-3.827, 6.633, 7.116], [-1.912, 9.95, 7.116], [-1.912, 3.316, 7.116], [0.002, 6.633, 7.116], [-9.572, 9.95, 7.116], [1.917, 3.316, 7.116], [-3.829, 11.056, 8.659], [-1.914, 7.739, 8.659], [-5.744, 7.739, 8.659], [0.001, 4.422, 8.659], [-3.829, 4.422, 8.659], [-7.659, 11.056, 8.659], [3.83, 4.422, 8.659], [-5.745, 9.95, 9.454], [-3.83, 6.633, 9.454], [-1.915, 9.95, 9.454], [-1.915, 3.317, 9.454], [-0.0, 6.633, 9.454], [0.0, 0.0, 9.454], [1.915, 3.317, 9.454], [-7.662, 8.846, 10.315], [-0.002, 8.835, 10.277], [-3.824, 8.886, 10.324], [1.9, 5.497, 10.3], [-1.902, 5.537, 10.29], [3.855, 2.182, 10.338], [-0.022, 2.23, 10.29], [-5.798, 9.897, 11.992], [-3.846, 6.648, 11.814], [-1.817, 9.978, 11.895], [-2.021, 3.325, 11.849], [0.042, 6.642, 11.861], [-3.8, 13.314, 11.884], [1.925, 3.268, 11.883], [-7.688, 8.837, 12.646], [0.037, 8.786, 12.582], [-3.754, 8.848, 12.619], [1.877, 5.486, 12.644], [-1.934, 5.539, 12.585], [3.86, 2.236, 12.666], [-0.094, 2.264, 12.593], [-3.81, 11.054, 13.32], [-1.914, 7.707, 13.42], [-5.54, 7.542, 13.679], [-0.065, 4.409, 13.335], [-3.802, 4.577, 13.597], [-7.806, 11.161, 13.648], [3.824, 4.432, 13.47], [1.401, 13.027, 15.927], [-3.355, 12.152, 15.883], [-7.174, 13.813, 15.911], [-2.35, 14.631, 15.545], [-6.214, 16.295, 15.929], [-10.079, 17.973, 15.93], [-5.271, 18.804, 15.964], [0.428, 10.557, 15.571], [-1.922, 10.079, 16.05], [-0.982, 12.59, 16.053], [-4.75, 14.214, 15.952], [-0.013, 15.079, 16.074], [-3.818, 16.729, 15.968], [-7.694, 18.364, 15.845], [-8.613, 15.882, 16.028], [-6.744, 20.906, 15.954], [-2.406, 8.838, 17.954], [-1.451, 11.337, 17.959], [-5.275, 13.012, 17.956], [-0.485, 13.822, 17.972], [-4.318, 15.486, 17.916], [-8.151, 17.158, 17.923], [-3.357, 17.961, 17.95], [-7.193, 19.62, 17.89], [-3.837, 10.926, 17.982], [-2.886, 13.439, 17.934], [-6.713, 15.071, 17.978], [-1.933, 15.879, 17.948], [-5.761, 17.556, 17.98], [-9.565, 19.229, 17.937], [-4.797, 20.044, 17.986], [0.949, 11.719, 17.939], [1.428, 12.995, 19.952], [-3.359, 12.166, 19.952], [-7.189, 13.824, 19.952], [-2.402, 14.653, 19.952], [-6.232, 16.311, 19.952], [-10.061, 17.97, 19.952], [-5.274, 18.799, 19.952], [0.47, 10.507, 19.952], [-1.923, 10.092, 19.952], [-0.966, 12.58, 19.952], [-4.795, 14.238, 19.952], [-0.008, 15.068, 19.952], [-3.838, 16.726, 19.952], [-7.668, 18.384, 19.952], [-8.625, 15.897, 19.952], [-6.71, 20.872, 19.952], [-2.402, 8.849, 21.944], [-1.444, 11.336, 21.944], [-5.274, 12.995, 21.944], [-0.487, 13.824, 21.944], [-4.317, 15.482, 21.944], [-8.146, 17.14, 21.944], [-3.359, 17.97, 21.944], [-7.189, 19.628, 21.944], [-3.838, 10.922, 21.944], [-2.881, 13.409, 21.944], [-6.71, 15.068, 21.944], [-1.923, 15.897, 21.944], [-5.753, 17.555, 21.944], [-9.583, 19.214, 21.944], [-4.796, 20.043, 21.944], [0.949, 11.751, 21.944]]}, "structure_relaxed_by_DFT": {"cell_angstrom": [[5.745, 3.317, 0.0], [-9.574, 9.95, 0.0], [0.0, 0.0, 27.444]], "elements": ["F", "F", "F", "F", "F", "F", "F", "Ca", "Ca", "Ca", "Ca", "Ca", "Ca", "Ca", "F", "F", "F", "F", "F", "F", "F", "F", "F", "F", "F", "F", "F", "F", "Ca", "Ca", "Ca", "Ca", "Ca", "Ca", "Ca", "F", "F", "F", "F", "F", "F", "F", "F", "F", "F", "F", "F", "F", "F", "Ca", "Ca", "Ca", "Ca", "Ca", "Ca", "Ca", "F", "F", "F", "F", "F", "F", "F", "Al", "Al", "Al", "Al", "Al", "Al", "Al", "Al", "Co", "Co", "Co", "Co", "Co", "Co", "Co", "Co", "Al", "Al", "Al", "Al", "Al", "Al", "Al", "Al", "Co", "Co", "Co", "Co", "Co", "Co", "Co", "Co", "Al", "Al", "Al", "Al", "Al", "Al", "Al", "Al", "Co", "Co", "Co", "Co", "Co", "Co", "Co", "Co", "Al", "Al", "Al", "Al", "Al", "Al", "Al", "Al", "Co", "Co", "Co", "Co", "Co", "Co", "Co", "Co"], "positions_angstrom": [[-7.655, 8.845, 5.5], [0.004, 8.845, 5.5], [-3.825, 8.845, 5.5], [1.919, 5.528, 5.5], [-1.91, 5.528, 5.5], [-5.74, 12.162, 5.5], [0.004, 2.212, 5.5], [-3.828, 11.054, 6.313], [-1.914, 7.737, 6.313], [-5.743, 7.737, 6.313], [0.001, 4.42, 6.313], [-3.828, 4.42, 6.313], [-7.658, 11.054, 6.313], [3.831, 4.42, 6.313], [-5.742, 9.95, 7.116], [-3.827, 6.633, 7.116], [-1.912, 9.95, 7.116], [-1.912, 3.316, 7.116], [0.002, 6.633, 7.116], [-9.572, 9.95, 7.116], [1.917, 3.316, 7.116], [-3.829, 11.056, 8.659], [-1.914, 7.739, 8.659], [-5.744, 7.739, 8.659], [0.001, 4.422, 8.659], [-3.829, 4.422, 8.659], [-7.659, 11.056, 8.659], [3.83, 4.422, 8.659], [-5.745, 9.95, 9.454], [-3.83, 6.633, 9.454], [-1.915, 9.95, 9.454], [-1.915, 3.317, 9.454], [0.0, 6.633, 9.454], [0.0, 0.0, 9.454], [1.915, 3.317, 9.454], [-7.662, 8.848, 10.256], [-0.006, 8.836, 10.209], [-3.818, 8.898, 10.286], [1.907, 5.492, 10.233], [-1.933, 5.539, 10.22], [3.864, 2.179, 10.298], [-0.017, 2.21, 10.222], [-5.825, 9.876, 11.937], [-3.885, 6.673, 11.748], [-1.782, 10.018, 11.839], [-1.968, 3.318, 11.733], [-0.0, 6.613, 11.731], [-3.765, 13.313, 11.827], [1.901, 3.207, 11.799], [-7.702, 8.839, 12.629], [0.041, 8.754, 12.519], [-3.74, 8.845, 12.595], [1.867, 5.506, 12.562], [-1.951, 5.524, 12.528], [3.851, 2.238, 12.643], [-0.107, 2.267, 12.554], [-3.826, 11.042, 13.193], [-1.888, 7.714, 13.201], [-5.466, 7.495, 13.708], [-0.055, 4.43, 13.203], [-3.819, 4.41, 13.23], [-7.849, 11.171, 13.67], [3.778, 4.428, 13.222], [1.423, 13.035, 15.999], [-3.352, 12.185, 15.971], [-7.158, 13.829, 15.97], [-2.336, 14.642, 15.574], [-6.212, 16.327, 15.972], [-10.063, 18.002, 15.994], [-5.257, 18.822, 16.013], [0.442, 10.574, 15.592], [-1.911, 10.118, 16.125], [-0.969, 12.61, 16.131], [-4.738, 14.248, 16.084], [-0.004, 15.091, 16.147], [-3.805, 16.73, 16.079], [-7.671, 18.414, 16.056], [-8.602, 15.907, 16.123], [-6.739, 20.915, 16.09], [-2.392, 8.867, 18.043], [-1.44, 11.361, 18.046], [-5.262, 13.025, 18.046], [-0.471, 13.84, 18.057], [-4.307, 15.503, 18.021], [-8.139, 17.172, 18.03], [-3.344, 17.979, 18.038], [-7.175, 19.647, 18.018], [-3.826, 10.946, 18.058], [-2.867, 13.455, 18.024], [-6.7, 15.09, 18.05], [-1.921, 15.897, 18.023], [-5.744, 17.573, 18.055], [-9.562, 19.257, 18.024], [-4.782, 20.064, 18.058], [0.956, 11.745, 18.023], [1.438, 13.015, 20.046], [-3.349, 12.186, 20.046], [-7.179, 13.845, 20.046], [-2.392, 14.674, 20.046], [-6.222, 16.332, 20.046], [-10.051, 17.99, 20.046], [-5.264, 18.82, 20.046], [0.48, 10.528, 20.046], [-1.913, 10.113, 20.046], [-0.956, 12.601, 20.046], [-4.785, 14.259, 20.046], [0.002, 15.088, 20.046], [-3.828, 16.747, 20.046], [-7.658, 18.405, 20.046], [-8.615, 15.918, 20.046], [-6.7, 20.893, 20.046], [-2.392, 8.87, 22.039], [-1.434, 11.357, 22.039], [-5.264, 13.015, 22.039], [-0.477, 13.845, 22.039], [-4.307, 15.503, 22.039], [-8.136, 17.161, 22.039], [-3.349, 17.99, 22.039], [-7.179, 19.649, 22.039], [-3.828, 10.942, 22.039], [-2.871, 13.43, 22.039], [-6.7, 15.088, 22.039], [-1.913, 15.918, 22.039], [-5.743, 17.576, 22.039], [-9.573, 19.234, 22.039], [-4.786, 20.063, 22.039], [0.959, 11.772, 22.039]]}, "notes_on_the_results": {"warnings": ["The ceramic's top, from which the height is taken, is at its highest F, and 0.33 Å above the bare face's. Of the atoms in its outer 1 Å, 2 of 7 F have risen by 0.29 to 0.33 Å and 5 of 7 F have sunk by 0.15 to 0.18 Å. The rest have kept their heights within 0.1 Å."]}, "run_times": ["search of a film's placings with PET-MAD (127 atoms): 100 s on 16 vCPUs (AMD EPYC).", "r²SCAN+rVV10 relaxation of a slab, 5 runs (63 to 127 atoms): 47 to 582 s each on 16 vCPUs (AMD EPYC, Intel Xeon).", "r²SCAN+rVV10 levels of a slab (127 atoms): 72 s on 16 vCPUs (Intel Xeon)."]}